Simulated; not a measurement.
{"material": "amorphous SiO₂/largely crystalline HfO₂ with an oxide layer of 75% W and 25% Ce", "family": "dipole layers between amorphous silica and largely crystalline hafnia", "design": {"dopant": "W", "codopant": "Ce", "share": 25}, "added_cations_1e14_per_cm2": {"Ce": 1.81, "W": 5.44}, "method": "Learned potentials made this structure. NEP89 quenched the two films, and PET-MAD relaxed them, and then, with every mass set to 25 u, melted the middle of the stack at 5000 K, held it at 3200 K for 4.5 ps, cooled it to 1400 K in 9 ps and then to 100 K, and relaxed it. r²SCAN at 500 eV (PAW, Γ point, dipole correction) then relaxed it for up to 12 steps, towards 0.12 eV/Å. Atoms tagged 0 stayed where the potentials put them, and those tagged 2 moved as one body. The undoped stacks' and crystalline oxides' values were calculated beforehand in the DFT code, with the same PAW files. A threshold shift is the vacuum step of a blank, which is the same stack with a layer of HfO₂, less this stack's.", "check_against_measurements": "This method missed its check: for six elements, differences between mean shifts were 0.32 V off, where 0.25 was allowed and predicting no change gives 0.44. That supports a large change's direction, and not its size. The other quantities are unchecked. No measured shift was compared for Ce. No measured shift was compared for W.", "limits": "There is no silicon channel, gate metal or fixed charge, and the layer was put at the interface by hand. The potentials have no explicit long-range electrostatics. PET-MAD's energies favour large dipoles more than r²SCAN's do, so it probably exaggerates differences between layers. The slab's free faces can set its gap. The melt's height is fixed by an assumed volume for each oxide, which the added thickness mostly repeats.", "note": "This is one small glass. Its step scatters from glass to glass by 0.6 to 1.2 V, depending on the layer, so only the mean of many is a prediction. A state's shares are as the DFT code divides it among the atoms, and another division would give other shares.", "zero_of_the_shifts": "The blank only adds HfO₂ to HfO₂, which should shift nothing, yet its vacuum step lies 0.26 ± 0.05 V from that of the stack with no layer, for an unknown cause. So the zero of these shifts is unsure by about that much, and those from the blank were mostly more negative than the measured ones.", "threshold_shift_of_all_cells_V": {"mean": -0.38, "standard_error": 0.066, "cells": 123, "mean_from_the_stack_with_no_layer": -0.108}, "r2SCAN": {"vacuum_step_hafnia_less_silica_eV": -1.898, "slab_gap_eV": 1.669, "highest_filled_state_shares": {"O": 0.95, "Si": 0.02, "Hf": 0.01, "W": 0.02, "Ce": 0.0}, "lowest_empty_state_shares": {"O": 0.04, "Si": 0.0, "Hf": 0.0, "W": 0.0, "Ce": 0.95}, "threshold_shift_V": 0.882, "largest_force_left_eV_per_angstrom": 0.108, "dopants": {"Ce": {"effective_coordination_number": 5.13, "oxygen_bond_angstrom": 2.218, "share_of_its_oxygens_on_Si": 0.33, "share_of_its_oxygens_on_Hf": 0.17}, "W": {"effective_coordination_number": 4.61, "oxygen_bond_angstrom": 1.85, "share_of_its_oxygens_on_Si": 0.1, "share_of_its_oxygens_on_Hf": 0.59}}, "Si_O_Si_bridges": 45, "oxygens_on_one_Si": 6, "O_O_bonds": 0}, "structure_from_the_learned_potentials": {"cell_angstrom": [10.5, 10.5, 31.0], "elements": "O Si O O O Si Si Si Si O O Si O O O O Si O O O O O O Si O Si O O O O O Si O O O O Si O O Si O O Si O Si Si O O O Si Si Si Si O Si Si O Si O O O Si Si O O O O O O O O O O Hf O O O Hf Hf Hf O O O Hf O O O O Hf Hf Hf Hf O Hf Hf O O O O O Hf Hf O O O Hf Hf Hf O O O O O O O Hf O O O O O O O Hf O O Hf Hf Hf O O Hf O O O O Hf O O O O O O Hf O O W O O W O W O W O O W O O O O O O O O O O O O O O Ce W Ce", "tags": "100111011111110000011000110101110111101010111000010100011101000001110001222211122121211111112122112221212221222211121112211212122111221122112212111111111111111111111111111111", "positions_angstrom": [[4.956, 9.232, 12.882], [4.524, 10.298, 6.134], [1.972, 4.996, 6.68], [2.906, 0.014, 9.658], [1.94, 4.73, 10.946], [3.911, 2.677, 15.01], [3.104, 3.962, 7.25], [8.679, 7.847, 12.006], [5.582, 8.564, 11.552], [1.212, 8.656, 10.423], [2.879, 7.668, 14.179], [1.738, 10.195, 10.71], [3.88, 2.105, 13.48], [7.541, 3.134, 10.791], [4.598, 0.019, 7.772], [3.506, 0.895, 5.47], [0.924, 6.164, 7.145], [7.426, 4.479, 6.527], [9.435, 8.549, 8.844], [10.03, 3.773, 11.39], [0.353, 0.539, 10.741], [1.912, 10.171, 7.075], [0.801, 6.593, 8.714], [9.848, 1.529, 6.478], [8.53, 6.756, 13.218], [7.679, 5.429, 13.716], [3.828, 8.836, 5.909], [9.369, 9.335, 12.257], [4.62, 3.964, 6.583], [5.598, 5.639, 17.322], [4.601, 4.627, 11.097], [0.075, 7.704, 9.7], [3.237, 8.404, 8.428], [3.824, 1.65, 19.673], [6.162, 5.547, 13.102], [7.049, 9.408, 19.968], [2.827, 1.871, 12.249], [7.57, 10.186, 7.727], [8.25, 3.978, 13.215], [2.565, 8.672, 6.954], [1.514, 2.722, 12.672], [9.697, 3.078, 6.884], [8.682, 3.075, 11.953], [4.86, 7.126, 11.394], [5.638, 5.736, 11.583], [2.15, 1.126, 6.353], [9.974, 0.565, 7.791], [9.91, 5.659, 6.761], [6.497, 2.114, 7.114], [3.294, 4.097, 10.312], [7.138, 0.727, 6.543], [9.393, 0.239, 11.408], [8.919, 4.444, 7.232], [8.658, 4.427, 8.851], [4.135, 9.626, 9.056], [7.331, 4.363, 9.758], [5.252, 9.362, 10.166], [0.944, 4.132, 12.088], [6.092, 4.233, 8.729], [2.479, 0.295, 12.042], [2.488, 2.455, 7.249], [8.942, 10.105, 8.609], [6.124, 3.7, 7.186], [1.508, 7.546, 6.471], [8.492, 1.073, 5.698], [6.979, 5.67, 10.643], [8.477, 0.148, 10.069], [9.642, 7.102, 10.902], [3.309, 4.565, 8.715], [6.03, 0.002, 5.598], [0.724, 1.404, 5.621], [3.299, 2.522, 10.798], [3.591, 2.745, 23.712], [5.341, 3.862, 23.993], [0.095, 5.272, 23.511], [5.335, 5.233, 25.462], [3.635, 6.968, 19.917], [8.661, 8.101, 19.836], [7.158, 5.555, 21.384], [7.094, 1.279, 25.102], [7.092, 0.022, 23.521], [1.683, 1.392, 21.177], [1.84, 10.483, 25.474], [2.009, 2.925, 19.673], [7.089, 7.996, 23.703], [5.253, 9.458, 21.843], [5.261, 1.512, 21.58], [1.506, 4.171, 18.114], [1.905, 8.056, 20.175], [3.494, 0.35, 21.388], [0.227, 5.424, 21.416], [3.231, 0.093, 17.909], [3.58, 5.273, 23.511], [10.485, 0.156, 21.41], [8.845, 3.861, 23.996], [8.838, 5.236, 25.463], [1.926, 9.41, 21.85], [5.43, 4.06, 21.738], [8.847, 10.483, 25.472], [5.342, 10.484, 25.476], [5.339, 9.114, 24.003], [3.591, 5.531, 21.412], [3.588, 0.021, 23.519], [9.877, 1.075, 19.457], [0.094, 2.746, 23.714], [3.585, 6.524, 25.097], [1.842, 3.863, 23.999], [7.092, 0.257, 21.427], [0.093, 0.024, 23.515], [0.088, 7.998, 23.706], [5.345, 2.426, 25.522], [1.834, 7.676, 25.526], [8.775, 4.126, 21.845], [3.487, 9.556, 19.776], [8.862, 1.45, 21.675], [3.593, 1.276, 25.102], [5.505, 2.97, 18.283], [6.963, 6.914, 19.9], [7.065, 4.15, 19.867], [1.844, 2.426, 25.53], [5.34, 7.674, 25.524], [9.04, 6.623, 21.322], [5.717, 10.419, 15.144], [7.087, 6.526, 25.092], [0.142, 5.756, 16.435], [7.084, 5.272, 23.507], [5.364, 8.097, 20.265], [8.84, 9.114, 23.999], [0.094, 1.275, 25.103], [9.139, 9.242, 18.09], [0.086, 3.819, 20.108], [8.754, 2.854, 20.174], [7.096, 2.747, 23.709], [8.835, 7.676, 25.523], [1.53, 9.306, 18.03], [1.95, 4.143, 21.805], [1.838, 9.114, 24.0], [3.587, 7.997, 23.712], [10.301, 0.623, 16.515], [6.99, 1.718, 19.945], [1.838, 5.234, 25.473], [8.843, 2.426, 25.529], [8.756, 9.401, 21.856], [0.088, 6.528, 25.096], [5.508, 2.904, 15.416], [8.914, 1.502, 12.304], [3.948, 9.081, 14.526], [0.866, 6.279, 19.538], [3.728, 9.111, 16.453], [10.431, 5.203, 18.113], [2.838, 10.353, 14.424], [5.38, 2.859, 20.111], [3.738, 1.543, 16.253], [10.496, 10.429, 18.045], [5.371, 8.193, 18.209], [0.076, 9.032, 20.164], [5.794, 1.161, 16.39], [1.7, 1.334, 18.363], [7.437, 1.797, 16.687], [3.764, 4.07, 19.939], [1.842, 6.732, 21.749], [5.352, 6.613, 21.754], [9.141, 3.834, 18.059], [7.174, 8.304, 11.59], [0.854, 5.185, 13.309], [3.029, 3.998, 15.154], [9.159, 6.489, 18.541], [5.314, 0.296, 17.881], [3.03, 6.576, 16.871], [5.36, 7.557, 15.286], [7.655, 5.272, 15.321], [7.09, 4.11, 16.975], [4.732, 7.164, 16.902], [1.905, 5.776, 15.043]]}, "structure_after_r2SCAN": {"cell_angstrom": [10.5, 10.5, 31.0], "elements": "O Si O O O Si Si Si Si O O Si O O O O Si O O O O O O Si O Si O O O O O Si O O O O Si O O Si O O Si O Si Si O O O Si Si Si Si O Si Si O Si O O O Si Si O O O O O O O O O O Hf O O O Hf Hf Hf O O O Hf O O O O Hf Hf Hf Hf O Hf Hf O O O O O Hf Hf O O O Hf Hf Hf O O O O O O O Hf O O O O O O O Hf O O Hf Hf Hf O O Hf O O O O Hf O O O O O O Hf O O W O O W O W O W O O W O O O O O O O O O O O O O O Ce W Ce", "tags": "100111011111110000011000110101110111101010111000010100011101000001110001222211122121211111112122112221212221222211121112211212122111221122112212111111111111111111111111111111", "positions_angstrom": [[5.138, 9.421, 12.771], [4.524, 10.298, 6.134], [1.972, 4.996, 6.68], [2.941, 0.033, 9.677], [1.955, 4.774, 10.922], [4.11, 2.801, 14.898], [3.104, 3.962, 7.25], [8.75, 7.9, 11.976], [5.692, 8.62, 11.482], [1.222, 8.707, 10.404], [3.112, 7.821, 14.001], [1.752, 10.241, 10.709], [3.988, 2.177, 13.398], [7.553, 3.177, 10.818], [4.598, 0.019, 7.772], [3.506, 0.895, 5.47], [0.924, 6.164, 7.145], [7.426, 4.479, 6.527], [9.435, 8.549, 8.844], [10.061, 3.814, 11.394], [0.38, 0.602, 10.73], [1.912, 10.171, 7.075], [0.801, 6.593, 8.714], [9.848, 1.529, 6.478], [8.559, 6.823, 13.187], [7.739, 5.49, 13.686], [3.828, 8.836, 5.909], [9.434, 9.381, 12.256], [4.62, 3.964, 6.583], [5.725, 5.71, 17.164], [4.589, 4.702, 11.116], [0.103, 7.727, 9.686], [3.237, 8.404, 8.428], [4.04, 1.755, 19.5], [6.21, 5.552, 13.1], [7.301, 9.503, 19.76], [2.871, 1.931, 12.225], [7.57, 10.186, 7.727], [8.315, 4.032, 13.228], [2.565, 8.672, 6.954], [1.577, 2.799, 12.683], [9.697, 3.078, 6.884], [8.713, 3.118, 11.957], [4.931, 7.195, 11.472], [5.67, 5.775, 11.588], [2.15, 1.126, 6.353], [9.974, 0.565, 7.791], [9.91, 5.659, 6.761], [6.497, 2.114, 7.114], [3.312, 4.138, 10.304], [7.138, 0.727, 6.543], [9.427, 0.287, 11.402], [8.919, 4.444, 7.232], [8.658, 4.427, 8.851], [4.135, 9.626, 9.056], [7.331, 4.377, 9.754], [5.313, 9.342, 10.085], [0.977, 4.183, 12.073], [6.092, 4.233, 8.729], [2.486, 0.358, 12.042], [2.488, 2.455, 7.249], [8.942, 10.105, 8.609], [6.124, 3.7, 7.186], [1.508, 7.546, 6.471], [8.492, 1.073, 5.698], [6.986, 5.702, 10.619], [8.506, 0.168, 10.071], [9.713, 7.119, 10.91], [3.309, 4.565, 8.715], [6.03, 0.002, 5.598], [0.724, 1.404, 5.621], [3.323, 2.563, 10.769], [3.836, 2.85, 23.5], [5.587, 3.967, 23.782], [0.34, 5.377, 23.3], [5.58, 5.338, 25.251], [3.866, 7.072, 19.714], [8.901, 8.191, 19.604], [7.404, 5.65, 21.169], [7.339, 1.384, 24.891], [7.337, 0.127, 23.309], [1.912, 1.488, 21.0], [2.086, 10.587, 25.263], [2.248, 3.035, 19.501], [7.334, 8.101, 23.492], [5.502, 9.562, 21.636], [5.497, 1.613, 21.376], [1.75, 4.252, 17.93], [2.136, 8.158, 19.96], [3.716, 0.435, 21.191], [0.459, 5.534, 21.21], [3.443, 0.204, 17.726], [3.825, 5.378, 23.3], [10.723, 0.257, 21.202], [9.09, 3.965, 23.784], [9.083, 5.34, 25.252], [2.168, 9.502, 21.644], [5.7, 4.143, 21.524], [9.092, 10.588, 25.261], [5.587, 10.588, 25.264], [5.584, 9.218, 23.792], [3.821, 5.644, 21.199], [3.834, 0.126, 23.308], [10.067, 1.148, 19.262], [0.339, 2.85, 23.502], [3.83, 6.629, 24.885], [2.087, 3.968, 23.788], [7.349, 0.341, 21.221], [0.338, 0.128, 23.304], [0.333, 8.102, 23.495], [5.59, 2.53, 25.311], [2.079, 7.781, 25.315], [9.0, 4.23, 21.634], [3.718, 9.654, 19.579], [9.11, 1.551, 21.492], [3.838, 1.381, 24.891], [5.719, 3.018, 18.074], [7.205, 7.008, 19.698], [7.296, 4.248, 19.622], [2.09, 2.53, 25.318], [5.585, 7.778, 25.313], [9.284, 6.725, 21.11], [5.914, 10.573, 15.018], [7.332, 6.631, 24.88], [0.382, 5.848, 16.253], [7.33, 5.376, 23.296], [5.606, 8.191, 20.066], [9.085, 9.218, 23.788], [0.339, 1.379, 24.892], [9.382, 9.302, 17.867], [0.323, 3.909, 19.93], [9.002, 2.941, 19.98], [7.341, 2.852, 23.498], [9.08, 7.78, 25.312], [1.759, 9.398, 17.822], [2.2, 4.242, 21.581], [2.083, 9.218, 23.788], [3.832, 8.101, 23.501], [10.542, 0.706, 16.31], [7.232, 1.822, 19.761], [2.084, 5.338, 25.262], [9.088, 2.531, 25.318], [8.999, 9.498, 21.646], [0.333, 6.632, 24.885], [5.715, 3.016, 15.268], [8.95, 1.547, 12.306], [4.163, 9.239, 14.409], [1.098, 6.374, 19.326], [3.966, 9.192, 16.325], [10.676, 5.272, 17.915], [3.01, 10.473, 14.379], [5.611, 2.934, 19.935], [3.931, 1.687, 16.155], [10.724, 10.518, 17.844], [5.63, 8.269, 18.023], [0.313, 9.134, 19.952], [6.009, 1.303, 16.279], [1.892, 1.407, 18.225], [7.664, 1.895, 16.563], [4.023, 4.176, 19.74], [2.072, 6.831, 21.538], [5.59, 6.703, 21.544], [9.403, 3.881, 17.862], [7.271, 8.343, 11.484], [0.913, 5.276, 13.272], [3.26, 4.148, 15.001], [9.367, 6.513, 18.351], [5.514, 0.38, 17.73], [3.213, 6.708, 16.658], [5.591, 7.663, 15.122], [7.774, 5.414, 15.298], [7.299, 4.226, 16.946], [4.941, 7.267, 16.723], [2.145, 5.942, 14.838]]}, "run_times": ["melt and quench of 2 cells with the learned potential PET-MAD, 64 runs (174 atoms): 2,205 to 5,605 s each on 4 vCPUs (AMD EPYC, Intel Xeon).", "r²SCAN relaxation, 128 runs (174 atoms): 479 to 16,549 s each on 16 vCPUs (AMD EPYC, Intel Xeon).", "HSE06 single point, 4 runs (174 atoms): 662 to 1,140 s each on 16 vCPUs (AMD EPYC, Intel Xeon)."]}